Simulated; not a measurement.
{"formula": "Li4Al3Ge3O12I", "space_group": "P-43n", "property": "Bader charges", "method": {"name": "r²SCAN, with Bader's analysis of the density", "program": "our DFT code", "known_error": "In our tests on over 100 crystals, our DFT code's and VASP's mean charges of an element differed by 0.01 e in the median, and by about 0.3 e at most, in perchlorates, where our DFT code's match a calculation with all the electrons."}, "notes": ["A Bader charge is not an oxidation state: in a salt it's usually smaller, and in an alloy it also counts how the atoms share the space.", "Our own script averages the atoms' charges, and gives any maximum of the density on a bond between two like atoms of a non-metal or metalloid to those atoms.", "The values leave out spin–orbit coupling.", "The remaining notes are on the crystal's structure and ground state.", "The gap in r²SCAN is typically 20 to 30% too narrow, by our tests.", "With spin–orbit coupling a gap in r²SCAN is usually too narrow, so it needn't be nearer the real one than the gap without."], "caution": "The crystal's structure or ground state is in some doubt; see the notes after the results.", "structure": {"cell": {"a": 8.725}, "sites": [["Li", "8e", 0.1897, 0.1897, 0.1897], ["Al", "6c", 0.25, 0.5, 0], ["Ge", "6d", 0.25, 0, 0.5], ["O", "24i", 0.0926, 0.3602, 0.6404], ["I", "2a", 0, 0, 0]], "relaxed_in": "r²SCAN", "starting_structure": "a calculated one from the Materials Project"}, "values": {"mean_charges_e": {"Li": 0.91, "Al": 2.57, "Ge": 2.5, "O": -1.5, "I": -0.85}, "mean_basin_volumes_Å3": {"Li": 3.5, "Al": 3.5, "Ge": 7.9, "O": 18.5, "I": 61.4}}, "ground_state": {"method": "r²SCAN", "program": "our DFT code", "energy_above_hull_meV_per_atom": 0, "magnetic_order": "none"}, "notes_on_the_results": {"notes": ["The remaining notes are on the crystal's structure and ground state.", "The competing phase LiI in space group P6_3mc has its ions in tetrahedra, and isn't the usual form, which is rock salt.", "The ground state's band edges weren't searched for again with spin–orbit coupling, so its gap with that may be too wide."]}, "run_times": {"this_property": ["Our DFT code, r²SCAN single point with Bader charges (46 atoms, 54 k-points): 53 s on 4 vCPUs (AMD EPYC)."]}}